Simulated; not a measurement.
{"formula": "PdSbAs", "space_group": "P2_13", "property": "optical response and colour of a metal", "method": {"name": "r²SCAN", "program": "dft", "known_error": "In our tests on 21 metals, its reflectance near 633 nm missed the measured one by 4 percentage points in the median, but by 19 to 28 in copper, TiN and AuAl₂, and in an earlier test by 38 in VN."}, "notes": ["The spectrum is that of independent particles, without local fields or spin–orbit coupling. The free electrons' damping isn't calculated, but taken as 0.1 eV. The transitions between bands are smeared by 0.1 eV, and their lifetimes, which would smooth peaks and dips, are left out.", "A reflectance is a flat surface's at normal incidence, and the colour is that of its mirror reflection in daylight. They and ε are means over polarisations. The film is free-standing and has that mean ε, and the sunlight is AM1.5G. The sphere is far smaller than the wavelength, and a value for a range is a mean over photon energy.", "The lowest plasmon is taken as the first energy at which ε₁ rises through zero with an ε₂ under 2, or under 5 if that zero is sharp. The strongest peak of energy loss can lie far higher. Over 8 eV ε₁ often grazes zero, so the plasmon can be many eV wide, and another zero could have counted. Its energy hasn't been tested against measurement."], "values": {"unscreened_plasma_energy_of_free_electrons_eV": 2.55, "lowest_plasmon_eV": 17.64, "interband_onset_eV": null, "reflectance_percent": {"450 nm": 59, "550 nm": 61, "633 nm": 59, "650 nm": 59}, "permittivity_at_633_nm": {"ε1": 8.5, "ε2": 35}, "interband_ε2": {"0.5 eV": 21, "0.75 eV": 35, "1 eV": 26, "1.25 eV": 38, "1.5 eV": 38, "2 eV": 36, "3 eV": 25, "5 eV": 6.6}, "colour_CIELAB": {"L*": 82, "a*": 1, "b*": 0, "C*": 1}, "sunlight_absorbed_by_an_opaque_piece_percent": 41, "daylight_through_a_10_nm_film_percent": 13, "absorption_of_a_small_sphere_in_water_um2_per_um3": {"400 to 700 nm": 9.0, "700 to 1350 nm": 2.8}, "mean_interband_ε2_from_800_to_2500_nm": 32}, "structure": {"cell": {"a": 6.28}, "sites": [["Pd", "4a", 0.0091, 0.0091, 0.0091], ["Sb", "4a", 0.3807, 0.3807, 0.3807], ["As", "4a", 0.6229, 0.6229, 0.6229]], "relaxed_in": "r²SCAN", "starting_structure": "a calculated one from the Materials Project"}, "ground_state": {"method": "r²SCAN", "program": "dft", "energy_above_hull_meV_per_atom": 11, "magnetic_order": "none"}, "notes_on_the_results": {"notes": ["The mean ε₁ first rises through zero at 0.37 eV, but with an ε₂ of 28 that is too damped to count as a plasmon. The lowest zero that is sharp, or has little loss, is the plasmon at 17.64 eV.", "Up to 8 eV, the mean ε₂ of the transitions between bands has local peaks of 36 at 0.7 eV, 37 at 1.5 eV and 5.5 at 6.4 eV. It is already over 1 at 0.3 eV, the lowest energy that is looked at, so no onset is given. A clear window, in which it stays under 1 just above the plasmon, is looked for only where the plasmon lies under 5 eV.", "The absorption of a small sphere of it in water has no strong, clear peak between 0.5 and 5 eV, but rises to 81 μm² per μm³ by 5 eV. The sphere's plasmon needs ε₁ near −3.5 and a small ε₂."]}, "run_times": {"this_property": ["r²SCAN single point with independent-particle optics (12 atoms, 250 k-points, 191 bands, k·p interpolation between the k-points): 97 s on 4 vCPUs (AMD EPYC)."]}}